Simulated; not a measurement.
{"fragment": "Si", "formula": "Si", "covered_by": "Si*, 16 in the cell, or 8.8 a nm²", "face": "C54-TiSi₂(111)", "about": "Part of a network of reactions for the thermal atomic layer deposition of TiSi2 on itself. The slab was cut from the crystal at rev-vdW-DF2's lattice (a = 4.805, b = 8.267, c = 8.541 Å), and is 6.9 Å thick, with its lowest 42% of atoms held and Si outermost. In rev-vdW-DF2 it had the lowest surface energy of 26 endings of 9 low-index faces that aren't polar, each in its smallest cell, at chemical potentials midway between those of the film's equilibria with its two neighbouring solids. In rev-vdW-DF2's tests of this slab with Cl, CO and an adatom, a finer k-mesh than the energies' moved an energy of adsorption by up to 0.01 eV (1.1%), a wider cell (where the site was the same) by 0.006 eV (0.5%), and more held layers by 0.04 eV (3.5%), where the percentages are of those energies' mean size. The film is taken to be this form of the crystal, though it may grow in another, or be amorphous.", "method": "Plane-wave PAW DFT in our DFT code. rev-vdW-DF2 made the structures and vibrations, from starts that learned potentials proposed, and r²SCAN+rVV10, optB88-vdW and RPBE are single points on those structures. optB88-vdW is close kin to rev-vdW-DF2, so their agreement shows little. RPBE has no dispersion, so it binds large fragments too weakly, to the slab and to each other. A star marks what is adsorbed. Energies are electronic, with no zero-point energy unless they say so. PET-MAD ran with D3 dispersion. The slab is Ti32Si64, with its lowest 40 atoms held, in a cell of 1.82 nm² by 22.5 Å, with a dipole correction. Its k-mesh is 2×2 shifted for structures and 2×2 shifted for energies, which are extrapolated from a Gaussian smearing of 0.2 eV. Each energy had a search for lower electronic states. rev-vdW-DF2's also tested for a magnet, and the other methods have spin only where it found one. In a bond or a structure the slab's atoms are marked (s) and the layer's (l), and z is from the slab's highest atom under the layer alone. Atoms count as bonded within 1.22 times the sum of their covalent radii plus 0.1 Å, and hollows of different stacking aren't told apart. Wavenumbers are with the slab held still, so by the reduced mass the stretch of a bond to one of its atoms is too low, by up to about half where that atom is much the lighter. The layer is held still too, so the stretch of a heavy atom's bond to one of its light atoms can be several times too low. The layer serves as the surface. Its atoms stay near their places in the lowest arrangement found in which all touch the slab, and none of the slab's moves by over about 1.8 Å. Each energy is taken against that layer alone. Whatever the equation names is added to the whole layer. Whether such a layer would form, or last at a process's temperature, isn't tested here.", "the_layer_alone_in_rev-vdW-DF2": {"copies_by_their_bonds": {"Si to 2 Si and 1 Ti": 7, "Si to 4 Si and 2 Ti": 5, "Si to 2 Si and 2 Ti": 2, "Si to 3 Si and 2 Ti": 1, "Si to 1 Si and 1 Ti": 1}, "contacts_of_bonding_length_between_copies": {"Si–Si": 14}, "it_rebuilds_the_face": "It moves atoms of the slab by up to about 1.2 Å."}, "known_errors": ["Against 9 binding energies of H, O and small molecules on Ru, Rh and Ir, derived from measurements, the mean absolute error was 0.33 eV (29% of the mean size) in rev-vdW-DF2, 0.49 (43%) in r²SCAN+rVV10, 0.33 (29%) in optB88-vdW and 0.29 (25%) in RPBE. In rev-vdW-DF2, all of them were too strong. RPBE's error is mostly that of NH₃ and two alkanes, which it binds too weakly or not at all. In rev-vdW-DF2, 7 differences between them of over 0.2 eV (0.61 on average) were 25% off, and 100% had the right sign. So rev-vdW-DF2 missed our pass mark (0.2 eV and 25%, with differences under 50% off and 85% right in sign). Trends between faces are barely tested. No measured case had a halogen, a precursor or a large ligand, or was on Mo or a compound.", "No measured case had B, Si, P, a bare cluster or a C–C scission, and the error in an energy of formation grows with each atom.", "That check is of clean faces. Among spectators only two values were checked, water's binding among O on Ru and CO's barrier to burning among O on Rh (with 0.44 of a layer, against the measured 0.5), and the mean absolute error was 0.18 eV (20% of the mean size) in rev-vdW-DF2, 0.33 (37%) in r²SCAN+rVV10, 0.18 (21%) in optB88-vdW and 0.27 (30%) in RPBE. These are too few for a pass.", "A lower arrangement may exist. A fragment that is no step's reactant has seldom had such a start.", "Of 161 random states and tops on covered faces, a search twice as long from another seed found one lower by over 0.1 eV for 29 (18%), by 1.12 eV at most, and only a higher one for 25. It found one for 1 of the 2 that had none.", "In 14 random cases with no spin in the narrower cells, VASP's r²SCAN+rVV10 gave the saddles' heights over their two ends within 0.008 eV of this program's on average (1.0% of their mean size), and 0.04 eV at worst."], "search": "The learned potential PET-MAD relaxed 32 starts. Another learned potential relaxed the lowest again, with more starts. DFT relaxed 3 of the proposed structures.", "reaction": "SiH4(g) → Si* + 2 H2(g)", "its_energy_eV": {"covered": {"r²SCAN+rVV10": -0.09, "optB88-vdW": 0.03, "RPBE": 0.05, "signs": "differ, but only by RPBE's"}, "clean": {"rev-vdW-DF2": 0.04, "r²SCAN+rVV10": 0.12, "optB88-vdW": 0.15, "RPBE": 0.25}}, "rise_from_the_clean_face_eV": {"r²SCAN+rVV10": -0.21, "optB88-vdW": -0.13, "RPBE": -0.2, "signs": "agree"}, "in_rev-vdW-DF2": {"bonded": "Si to 4 Si and 1 Ti", "bonded_on_the_clean_face": "Si to 3 Si and 2 Ti", "bonds_to_the_slab_Å": {"Si1–Si(s)": [2.41, 2.73], "Si1–Si(l)": [2.5, 2.52], "Si1–Ti(s)": [2.88]}, "bader_charge_e": 0.02, "work_function_eV": {"the_layer_alone": 4.85, "with_it": 4.81}, "wavenumbers_cm-1": "193 212 254", "structure_Å": "Si1 0.00 0.00 1.25; Ti(s) -0.56 -1.21 -1.30; Si(s) -0.16 1.26 -1.16; Si(s) 1.83 -0.82 -0.10; Si(l) -2.30 -0.05 0.29; Si(l) 0.44 2.46 0.90"}, "notes": ["Some of the clean face's values are from a cell of another width."], "notes_on_the_results": {"doubts": ["Si* on the clean face moves an atom of the slab by 0.77 Å, so it doesn't simply lie on the face as that was cut."]}, "run_times": ["a search for a fragment's layers with the learned potential PET-MAD (136 atoms): 6,369 s on 16 vCPUs (AMD EPYC).", "anneals by molecular dynamics, and relaxations with a learned potential, and not DFT (112 atoms): 98 s on one shared H100.", "relaxations with a learned potential, and not DFT, 2 runs (112 to 113 atoms): 3 s each on one shared H100.", "rev-vdW-DF2 relaxation of a slab in our DFT code, 8 runs (112 to 113 atoms): 70 to 202 s each on 16 vCPUs (AMD EPYC, Intel Xeon).", "rev-vdW-DF2 single point on a slab in our DFT code, with a search for lower electronic states, 3 runs (112 to 113 atoms): 81 to 572 s each on 16 vCPUs (AMD EPYC, Intel Xeon).", "a search for a fragment's poses with the learned potential PET-MAD (113 atoms): 151 s on 16 vCPUs (AMD EPYC).", "r²SCAN+rVV10 single point on a slab in our DFT code, with a search for lower electronic states, 2 runs (112 to 113 atoms): 137 to 204 s each on 16 vCPUs (Intel Xeon).", "optB88-vdW single point on a slab in our DFT code, with a search for lower electronic states, 2 runs (112 to 113 atoms): 30 to 53 s each on 16 vCPUs (AMD EPYC, Intel Xeon).", "RPBE single point on a slab in our DFT code, with a search for lower electronic states, 2 runs (112 to 113 atoms): 23 to 25 s each on 16 vCPUs (AMD EPYC).", "rev-vdW-DF2 force constants of an adsorbate by finite differences in our DFT code (113 atoms): 143 s on 16 vCPUs (Intel Xeon)."]}